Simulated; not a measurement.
{"formula": "KFeUS3", "space_group": "Cmcm", "property": "plasma frequency and Fermi velocity", "method": {"name": "r²SCAN", "program": "The DFT code and BoltzTraP2 26.3.1", "known_error": "In our tests on 28 metals, its plasma frequencies missed the measured ones by 13% in the median and were mostly too high, most of all in the magnets Fe and FeSn, at 1.7 and 2.6 times the measured."}, "notes": ["BoltzTraP2 interpolated the bands from 898 irreducible k-points. The sums over the Fermi surface are at 300 K, without spin–orbit coupling. The plasma frequency is Drude's, unscreened. All electrons are taken to have one mean free path λ, which isn't calculated. Correlations that make electrons heavier are left out.", "In reality an actinide's 5f bands are much changed by spin–orbit coupling and by correlation, which are left out, so these figures are only a rough guide wherever those bands reach the Fermi level.", "These are the figures of the magnetic order that is given, and can change much with that order.", "The remaining notes are on the crystal's structure and ground state.", "A partly filled 5f shell has several states in r²SCAN, and a calculation can end in one that is up to 0.1 eV per atom above the lowest, with another gap and another ranking of the magnetic orders.", "The ground state's moments on uranium are the spins alone, without the orbital moments that spin–orbit coupling brings. The real moments on uranium, and their order, may be quite different, or they may vanish.", "r²SCAN puts the filled 5f levels of uranium too high and the empty ones too low, which can close a gap, and then makes its magnetic order unreliable.", "Without a U, r²SCAN can turn an insulating sulfide or selenide with moments into a metal, as r²SCAN did GaV₄S₈ in our tests, though most such metals had no gap in HSE06 either.", "r²SCAN can give a metal moments that are too large, or that the real one lacks, and can choose the wrong order."], "caution": "Some of these results are doubtful; see the notes after them.", "values": {"plasma_frequency_eV": 1.57, "rms_fermi_velocity_1e5_m_per_s": 2.68, "resistivity_times_mean_free_path_1e-16_ohm_m2": 55.1, "lowest_plasma_frequency_eV": 0.17, "highest_plasma_frequency_eV": 1.95, "resistivity_times_mean_free_path_along_best_axis_1e-16_ohm_m2": 34.8, "resistivity_times_mean_free_path_along_worst_axis_1e-16_ohm_m2": null, "spin_polarisation_of_current_percent": -100}, "structure": {"cell": {"a": 3.982, "b": 14.191, "c": 10.242}, "sites": [["K", "4c", 0, 0.2558, 0.25], ["Fe", "4c", 0, 0.5262, 0.25], ["U", "4a", 0, 0, 0], ["S", "4c", 0, 0.9322, 0.25], ["S", "8f", 0, 0.3776, 0.5687]], "relaxed_in": "r²SCAN", "starting_structure": "a calculated one from the Alexandria database"}, "ground_state": {"method": "r²SCAN", "program": "dft", "energy_above_hull_meV_per_atom": 0, "magnetic_order": "ferrimagnetic"}, "notes_on_the_results": {"notes": ["The plasma frequency is 1.95 eV along a, 1.89 along c and 0.17 along b, with a root mean square of 1.57.", "The resistivity times λ is 34.8 × 10⁻¹⁶ Ω m² along a, 39.3 along c and 4500 along b, with a harmonic mean of 55.1. A product of over 999 isn't given as a value, since it is only rough, and the k-mesh's noise can make it far too low.", "The mean plasma frequency is 0.00 eV for the majority spin and 1.57 eV for the minority spin, which add in squares. In these sums the two spins have 0.00 and 0.32 states per eV and atom. With one relaxation time, the current's spin polarisation is 100%, in favour of the minority spin.", "A plasma frequency under 0.2 eV may be mostly the k-mesh's noise."]}, "run_times": {"this_property": ["r²SCAN single point with band energies, 8 runs (12 atoms, 320 k-points, spin-polarised): from 57 s (bands at 66 k-points) to 3.8 min (bands at 449 k-points) on 16 vCPUs, summing to 12 min.", "BoltzTraP2, band interpolation and Boltzmann transport, 4 runs (12 atoms, 8 bands): from 2 s (66 irreducible k-points) to 8 s (898 irreducible k-points) on 4 vCPUs (AMD EPYC), summing to 15 s.", "Together these used 3.3 vCPU-hours."]}}